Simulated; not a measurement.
{"formula": "MgZn2N2", "space_group": "P-3m1", "property": "band gap", "method": {"name": "HSE06, without phonons or spin–orbit coupling, but for the values that name the coupling", "program": "dft", "known_error": "In our tests on 150 semiconductors to which it gave 1 to 4 eV, HSE06 missed the measured gap by 0.3 eV on average, and was up to about 1 eV too narrow in ionic ones."}, "values": {"band_gap_eV": 1.45, "gap_type": "direct", "valence_top_at": "Γ", "conduction_bottom_at": "Γ", "least_direct_gap_eV": 1.45, "band_gap_with_spin_orbit_eV": 1.44}, "structure": {"cell": {"a": 3.309, "c": 5.728}, "sites": [["Mg", "1a", 0, 0, 0], ["Zn", "2d", "1/3", "2/3", 0.3478], ["N", "2d", "1/3", "2/3", 0.7664]], "relaxed_in": "r²SCAN", "starting_structure": "a calculated one from the Alexandria database"}, "ground_state": {"method": "r²SCAN", "program": "dft", "energy_above_hull_meV_per_atom": 30, "band_gap_eV": 0.69, "magnetic_order": "none"}, "notes_on_the_results": {"notes": ["The gap with spin–orbit coupling is HSE06's, less the 0.01 eV that the coupling takes from the gap in r²SCAN on this structure."]}, "run_times": {"this_property": ["HSE06 single point (5 atoms, 320 k-points): 9 s on 16 vCPUs (AMD EPYC).", "r²SCAN+SOC single point with band energies (5 atoms, 320 k-points, with a search for the band edges): 8 s on 16 vCPUs (AMD EPYC).", "Together these used 4.5 vCPU-minutes.", "Of these, the runs added for a study of the band edges with spin–orbit coupling used 2.1 vCPU-minutes."]}}